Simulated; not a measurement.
{"formula": "Ra2MnAs2", "space_group": "Ibam", "property": "electric field gradients and quadrupole couplings", "method": {"name": "r²SCAN+rVV10", "program": "dft", "known_error": "In our tests on 74 crystals, none a known magnet or with a U, 83 quadrupole couplings lay typically 10% from the measured ones, but small ones can be far off, and in four salts with nearly degenerate d orbitals Fe's Mössbauer splittings were mostly 1.6 to 3 times too large."}, "notes": ["The gradients are for atoms at rest. Vzz is the tensor's principal value of largest size. A coupling is the size of eQVzz/h, for the isotope's tabulated quadrupole moment Q (Stone, IAEA, INDC(NDS)-0833, 2021).", "We haven't compared a gradient at Ra with measurement, so the known error doesn't cover it.", "The gradients are those of the magnetic state, whose order, uneven filling of the orbitals or slight distortion can give a site a gradient or an asymmetry that the structure's symmetry forbids. Where it makes a site's atoms differ, the largest is given. An NQR line leaves out the hyperfine field of that order, which would split it.", "The values leave out spin–orbit coupling.", "The remaining notes are on the crystal's structure and ground state.", "Nearly all the compounds of Ra from which the hull is built are copies of like elements' compounds, so a missing competing phase is likelier than usual.", "Without a U, the gap in r²SCAN+rVV10 of a compound with moments on an open d shell can be several times too narrow.", "r²SCAN+rVV10 can choose the wrong magnetic order, or give one to a crystal that really has none."], "caution": "Some of these results are doubtful; see the notes after them.", "structure": {"cell": {"a": 7.156, "b": 13.82, "c": 6.587}, "sites": [["Ra", "8j", 0.1839, 0.3574, 0], ["Mn", "4a", 0, 0, 0.25], ["As", "8j", 0.1972, 0.1045, 0]], "relaxed_in": "r²SCAN+rVV10", "starting_structure": "a guess, made by putting other elements into another crystal's structure, with its cell estimated from like compounds, by learned potentials and a fit to DFT's volumes"}, "values": {"sites": {"Ra": {"Vzz_1e21_V_per_m2": -10.2, "asymmetry": 0.26}, "Mn": {"Vzz_1e21_V_per_m2": -0.89, "asymmetry": 0.02, "isotope": "55Mn", "quadrupole_coupling_size_MHz": 7.12, "highest_NQR_line_MHz": 2.14}, "As": {"Vzz_1e21_V_per_m2": -1.01, "asymmetry": 0.87, "Vzz_axis": "at 77° to its shortest bond (to Mn)", "isotope": "75As", "quadrupole_coupling_size_MHz": 7.62, "highest_NQR_line_MHz": 4.26}}}, "ground_state": {"method": "r²SCAN+rVV10", "program": "dft", "energy_above_hull_meV_per_atom": 0, "magnetic_order": "antiferromagnetic"}, "notes_on_the_results": {"notes": ["By Löwdin's projections, As's p orbital along the axis of Vzz holds 1.39 electrons, and the two across it 1.37 each on average. These counts move charge from anions to cations, so they compare only between sites with like neighbours, and to about 0.03 electron. In our tests an imbalance of under 0.2 electron followed the gradient poorly.", "Where the asymmetry is near 1, Vzz's sign and axis say little."]}, "run_times": {"this_property": ["r²SCAN+rVV10 single point with electric field gradients (20 atoms, 64 k-points, spin-polarised): 62 s on 16 vCPUs (Intel Xeon).", "r²SCAN+rVV10 single point (20 atoms, 64 k-points, spin-polarised): 86 s on 16 vCPUs (Intel Xeon).", "Together these used 39 vCPU-minutes."]}}